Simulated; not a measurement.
{"step": "Ir(EtCp)* → Ir* + (EtCp)*", "abbreviations": {"EtCp": "ethylcyclopentadienyl, C7H9"}, "face": "Ir(111)", "about": "Part of a network of reactions for the thermal atomic layer deposition of Ir on itself. The slab was cut from the crystal at rev-vdW-DF2's lattice (a = 3.859 Å), and is 11.1 Å thick, with its lowest 67% of atoms held. In rev-vdW-DF2's tests of this slab with Cl, CO and an adatom, a finer k-mesh than the energies' moved an energy of adsorption by up to 0.02 eV (1.0%), a wider cell (where the site was the same) by 0.05 eV (2.3%), and more held layers by 0.06 eV (2.9%), where the percentages are of those energies' mean size.", "method": "Plane-wave PAW DFT in our DFT code. rev-vdW-DF2 made the structures and vibrations, from starts that learned potentials proposed, and r²SCAN+rVV10, optB88-vdW and RPBE are single points on those structures. optB88-vdW is close kin to rev-vdW-DF2, so their agreement shows little, and RPBE has no dispersion, so it binds large fragments too weakly. A star marks what is adsorbed. Each fragment is alone in its cell on a clean face, where a film that grows is crowded and rough. Energies are electronic, with no zero-point energy unless they say so. The slab is Ir96, with its lowest 64 atoms held, in a cell of 1.03 nm² by 30 Å, with a dipole correction. Its k-mesh is 2×2 shifted for structures and 3×3 shifted for energies, which are extrapolated from a Gaussian smearing of 0.2 eV. Each energy had a search for lower electronic states. rev-vdW-DF2's also tested for a magnet, and the other methods have spin only where it found one. Wavenumbers are with the slab held still, so by the reduced mass the stretch of a bond to one of its atoms is too low, by up to about half where that atom is much the lighter. Reactants and products are each at their lowest found, and apart, from runs that aren't among those timed here. Atoms count as bonded within 1.22 times the sum of their covalent radii plus 0.1 Å, and hollows of different stacking aren't told apart.", "search": "The learned potential PET-MAD began 32 scans, and refined the lowest. Another learned potential climbed from 32 copies of the lowest tops. DFT tried 3 of the lowest paths, and a lower one may exist. Moves between sites and conformers are taken to be faster than the step. One calculator jumped between all these structures, which is the likely cause of any warning on its trajectory's energy.", "known_errors": ["Against 15 barriers of small molecules on Ru, Rh, Ir and NiAl, derived from measurements (three are those of functionals that match molecular beams, one of them RPBE), the mean absolute error was 0.41 eV (46% of the mean size) in rev-vdW-DF2, 0.50 (55%) in r²SCAN+rVV10, 0.35 (39%) in optB88-vdW and 0.16 (18%) in RPBE. On average rev-vdW-DF2 put the 7 from the gas 0.56 eV (77%) too low, the 5 splittings on the surface 0.29 eV (31%) too low and the 3 recombinations 0.28 eV (22%) too high. In rev-vdW-DF2, 29 differences between them of over 0.2 eV (0.87 on average) were 58% off, and 86% had the right sign. So rev-vdW-DF2 missed our pass mark (0.2 eV and 25%, with differences under 50% off and 85% right in sign). RPBE met it. Trends between faces are barely tested. No measured case had a halogen, a precursor or a large ligand, or was on Mo or a silicide.", "In all 26 whole reactions that were checked against tabulated enthalpies (of metal halides, carbonyls and RuO₄), all four methods put the way from the gaseous precursor to the film too far uphill, by a mean 1.6 to 1.9 eV a molecule (47% to 57% of the mean size). Their spread doesn't show this error, and how it's shared among the steps is unknown.", "A random 162 steps were searched again on PET-MAD alone, about three times as hard and from another seed. In rev-vdW-DF2 its top was over 0.1 eV lower (about 14% of a typical barrier) in 24, and that much higher in 11. Only 10 of the lower ones were converged saddles that lead to the products, and those were at most 0.5 eV lower.", "As a test of the program alone, VASP made r²SCAN+rVV10 single points on the same structures for 1099 steps of smaller fragments without spin. Its barriers differed from our DFT code's by a mean 0.004 eV (0.6% of their mean size), and by at most 0.03."], "outcome": "The top is a saddle that was converged on DFT's forces, with a negative curvature along its mode. DFT relaxations from its two sides gave the structures before and after it. Those could stop at 0.05 eV/Å, so either may be a shelf and no true minimum. It's the highest point of a path of several stages, not all of which DFT followed.", "top_above_the_reactants_eV": {"r²SCAN+rVV10": 1.77, "optB88-vdW": 1.87, "RPBE": 2.63}, "reaction_energy_eV": {"rev-vdW-DF2": 0.68, "r²SCAN+rVV10": 0.68, "optB88-vdW": 0.77, "RPBE": 1.47, "range": "0.79 eV, 88% of their mean size (0.09 eV without RPBE)", "signs": "agree"}, "rates": {"about": "By transition-state theory, at kT/h over the highest in free energy of the top and the two sides, with no tunnelling, diffusion or count of equivalent paths. Where two fragments meet, a constant is per site, and is to be multiplied by both coverages. The adsorbate's atoms vibrate harmonically on a rigid slab, with imaginary modes and those under 50 cm⁻¹ raised to that, which understates the entropy of what is loosely bound.", "°C": [200, 300, 400], "forward": {"rev-vdW-DF2_zero_point_change_to_the_top_eV": -0.09, "rev-vdW-DF2_prefactor_over_the_top_at_300_°C_per_s": "1.1e+11", "log10_rate_constant_per_s": {"rev-vdW-DF2": [-6.4, -3.4, -1.2], "r²SCAN+rVV10": [-6.8, -3.7, -1.5], "optB88-vdW": [-7.8, -4.5, -2.2], "RPBE": [-16.0, -11.3, -7.9], "range": [9.6, 7.9, 6.7], "range_without_RPBE": [1.4, 1.1, 1.0]}}, "backward": {"rev-vdW-DF2_zero_point_change_to_the_top_eV": -0.05, "rev-vdW-DF2_prefactor_over_the_top_at_300_°C_per_s": "3.5e+12", "log10_rate_constant_per_s": {"rev-vdW-DF2": [1.8, 3.7, 5.1], "r²SCAN+rVV10": [1.5, 3.4, 4.8], "optB88-vdW": [1.3, 3.3, 4.7], "RPBE": [0.7, 2.8, 4.2], "range": [1.1, 0.9, 0.9], "range_without_RPBE": [0.5, 0.4, 0.4]}}}, "in_rev-vdW-DF2": {"apart": {"Ir(EtCp)*": "Ir to 3 Ir", "Ir*": "Ir to 3 Ir", "(EtCp)*": "C to 1 Ir (×5)"}, "along_the_path": {"before": {"eV_against_the_top_on_the_structures_mesh": -0.83, "parting_Ir1–C10_Å": 2.03, "bonded": "Ir to 3 Ir; C to 1 Ir (×4)"}, "top": {"eV_against_the_top_on_the_structures_mesh": 0.0, "parting_Ir1–C10_Å": 2.42, "bonded": "Ir to 3 Ir; C to 1 Ir (×5)"}, "after": {"eV_against_the_top_on_the_structures_mesh": -0.66, "parting_Ir1–C10_Å": 3.61, "bonded": "Ir to 3 Ir; C to 1 Ir (×5)"}}, "at_the_top": {"bonds_to_the_slab_Å": {"Ir1–Ir(s)": [2.41, 2.48, 2.61], "C9–Ir(s)": [2.2], "C10–Ir(s)": [2.21], "C12–Ir(s)": [2.12], "C14–Ir(s)": [2.29], "C16–Ir(s)": [2.18]}, "own_bonds_Å": {"C2–C6": 1.52, "C6–C9": 1.51, "Ir1–C10": 2.42, "C9–C10": 1.52, "C10–C12": 1.51, "C12–C14": 1.44, "C9–C16": 1.45, "C14–C16": 1.48}, "bader_charge_e": -0.2, "bader_charges_e": {"Ir1": -0.03, "C2": 0.02, "C6": 0.06, "C9": -0.05, "C10": -0.15, "C12": -0.09, "C14": -0.1, "C16": -0.08}, "work_function_eV": {"clean": 5.75, "with_it": 4.27}, "d_band_centre_of_the_bonded_atoms_when_clean_eV": -2.13, "largest_move_of_a_slab_atom_Å": 0.23, "wavenumbers_cm-1": "20 76 93 98 125 152 155 181 225 239 316 335 400 444 541 576 604 734 742 794 808 849 896 902 939 962 969 1021 1040 1048 1092 1151 1181 1233 1276 1300 1317 1351 1359 1400 1417 1433 2591 2812 2853 2890 2975 3016 3059 3081 3092", "structure_Å": "Ir1 0.00 0.00 1.89; C2 -5.12 -2.93 3.38; H3 -5.05 -3.90 3.89; H4 -5.74 -3.08 2.48; H5 -5.67 -2.24 4.05; C6 -3.74 -2.40 3.04; H7 -3.17 -3.17 2.48; H8 -3.17 -2.24 3.97; C9 -3.69 -1.10 2.27; C10 -2.37 -0.34 2.22; H11 -1.72 -0.65 3.10; C12 -2.74 1.12 2.19; H13 -2.11 1.87 2.66; C14 -4.18 1.24 2.16; H15 -4.71 2.11 2.53; C16 -4.76 -0.12 2.22; H17 -5.76 -0.29 2.62; Ir(s) -1.74 -0.91 0.18; Ir(s) -0.36 1.59 0.03; Ir(s) 1.14 -0.98 0.01; Ir(s) -4.48 -0.95 0.22; Ir(s) -3.14 1.53 0.15"}}, "doubts": ["Some of these results are doubtful; see the notes after them."], "notes_on_the_results": {"doubts": ["On a rigid slab the saddle has no imaginary mode, so its lowest one is left out of the rates."]}, "run_times": ["a search for a fragment's poses with the learned potential PET-MAD (113 atoms): 381 s on 16 vCPUs (AMD EPYC).", "a search for a step's saddles with the learned potential PET-MAD, 2 runs (113 atoms): 2,200 to 2,416 s each on 16 vCPUs (AMD EPYC).", "rev-vdW-DF2 search for a saddle and its ends in our DFT code, with the learned potential PET-MAD choosing the steps (113 atoms): 1,956 s on 16 vCPUs (AMD EPYC).", "rev-vdW-DF2 relaxation of a slab in our DFT code (96 atoms): 58 s on 16 vCPUs (AMD EPYC).", "rev-vdW-DF2 single point on a slab in our DFT code, with a search for lower electronic states, 3 runs (96 to 113 atoms): 37 to 485 s each on 16 vCPUs (AMD EPYC).", "r²SCAN+rVV10 single point on a slab in our DFT code, with a search for lower electronic states, 2 runs (96 to 113 atoms): 249 to 276 s each on 16 vCPUs (AMD EPYC).", "optB88-vdW single point on a slab in our DFT code, with a search for lower electronic states, 2 runs (96 to 113 atoms): 70 to 84 s each on 16 vCPUs (AMD EPYC).", "RPBE single point on a slab in our DFT code, with a search for lower electronic states, 2 runs (96 to 113 atoms): 52 to 105 s each on 16 vCPUs (AMD EPYC).", "searches for saddles and their ends with a learned potential, and not DFT (113 atoms): 21 s on one shared H100.", "rev-vdW-DF2 force constants of an adsorbate by finite differences in our DFT code, 3 runs (113 atoms): 696 to 836 s each on 16 vCPUs (AMD EPYC)."]}